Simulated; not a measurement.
{"formula": "BaCuPaS4", "space_group": "P2_1/m", "property": "relaxed structure and formation energy", "method": {"name": "r²SCAN", "program": "dft", "known_error": "On compounds of Pa to Cm in our tests, with or without rVV10, it missed over 50 measured formation enthalpies by 0.07 to 0.08 eV per atom and 147 volumes by 2.2% on average. Its competing phases and elements may have used any of our builds. Put on one zero, their energies agreed within 0.13 meV per atom in nine of ten, but about one magnetic run in fifty ended in another state."}, "notes": ["A learned potential took the relaxation's first steps, and DFT finished it. No distortion of lower symmetry was looked for, except any that an order of spins or orbitals brings, so the crystal may be unstable against one.", "The values with spin–orbit coupling rest on a further run, with no atom moved. All the others leave it out. With Pa to Cm we haven't tested the coupling's effect on the formation energy against measurement, and it can differ much between functionals and between programs.", "The hull is built from a list of measured and predicted phases of these elements, in the same method. Most of those were relaxed by a learned potential and then loosely by DFT, which in a few left the potential's cell as it was.", "In our tests the cohesive energies of 22 transition metals missed by 0.4 eV per atom on average, and a compound carries its elements' errors in proportion.", "In our tests the cohesive energies of Th to Cm missed by up to 1 eV per atom.", "A label such as S1 counts that element's sites, in the structure's order.", "The formation energy is relative to bcc Ba, fcc Cu, tetragonal Pa and orthorhombic S₈.", "Our list of phases has no other structure of this formula, so none was compared.", "Few compounds of Pa have been made, so a missing competing phase is likelier than usual.", "Protactinium has no stable isotope, so this crystal is radioactive.", "r²SCAN puts Cu's and Ag's filled d levels too high, so such a compound's gap is typically 0.6 to 1.1 eV too narrow, and can close.", "With spin–orbit coupling a gap in r²SCAN is usually too narrow, so it needn't be nearer the real one than the gap without."], "values": {"formation_energy_eV_per_atom": -1.713, "energy_above_hull_meV_per_atom": 0, "cohesive_energy_eV_per_atom": 5.16, "band_gap_eV": 0.82, "gap_is_direct": false, "least_direct_gap_eV": 0.87, "density_g_per_cm3": 5.72, "volume_Å3_per_atom": 23.25, "magnetic_order": "none", "formation_energy_with_spin_orbit_eV_per_atom": -1.719, "band_gap_with_spin_orbit_eV": 0.62, "least_direct_gap_with_spin_orbit_eV": 0.67, "dimensions_of_bonding": 3, "is_polar": false, "nearest_neighbours_Å": {"Cu–S": 2.23, "Pa–S": 2.61, "Ba–S": 2.98}, "neighbours": {"Ba": "8 S at 2.98 to 3.42 Å [1 more S at 3.94 Å]", "Cu": "4 S (1 at 2.23, 1 at 2.25 and 2 at 2.27 Å) and 2 Pa at 3.21 and 3.31 Å [CuS₄ tetrahedron, angles 98 to 115°]", "Pa": "8 S (6 at 2.61 to 2.78 and 2 at 3.50 Å) and 2 Cu at 3.21 and 3.31 Å [1 more S at 4.10 Å]", "S1": "1 Cu at 2.23 Å, 3 Pa (1 at 2.61 and 2 at 3.50 Å) and 1 Ba at 2.98 Å", "S2": "1 Cu at 2.25 Å, 1 Pa at 2.71 Å and 3 Ba (1 at 3.14 and 2 at 3.42 Å)", "S3": "1 Cu at 2.27 Å, 2 Pa at 2.70 and 2.78 Å and 2 Ba at 3.30 and 3.40 Å"}, "shortest_distances_of_other_pairs_Å": {"Ba–Cu": 3.59}, "lowest_mixture_of_other_formulas": [{"formula": "Ba2CuPaS5", "space_group": "Cmc2_1", "share_of_atoms": 0.643, "formation_energy_eV_per_atom": -1.904, "structure_is_from": "Alexandria"}, {"formula": "CuPaS3", "space_group": "Cmcm", "share_of_atoms": 0.357, "formation_energy_eV_per_atom": -1.36, "structure_is_by_analogy": true}], "energy_above_that_mixture_meV_per_atom": -3}, "structure": {"cell": {"a": 6.252, "b": 6.472, "c": 8.526, "beta": 109.34}, "sites": [["Ba", "2e", 0.2457, 0.25, 0.0565], ["Cu", "2e", 0.7782, 0.25, 0.6736], ["Pa", "2e", 0.2347, 0.25, 0.5582], ["S", "2e", 0.5411, 0.25, 0.4122], ["S", "2e", 0.5802, 0.25, 0.8516], ["S", "4f", 0.0296, 0.5142, 0.709]], "relaxed_in": "r²SCAN", "before_relaxation": {"source": "a calculated one from the Alexandria database", "space_group": "P2_1/m", "cell": {"a": 6.282, "b": 6.46, "c": 8.566, "beta": 109.06}, "sites": [["Ba", "2e", 0.2469, 0.25, 0.0565], ["Cu", "2e", 0.7769, 0.25, 0.6719], ["Pa", "2e", 0.2344, 0.25, 0.5577], ["S", "2e", 0.5408, 0.25, 0.4111], ["S", "2e", 0.5777, 0.25, 0.8502], ["S", "4f", 0.0303, 0.5154, 0.7085]]}}, "notes_on_the_results": {"notes": ["Through its 8 S, Ba shares faces with 2 Pa, edges with 4 Ba, 3 Cu and 2 Pa, and corners with 2 Ba, 2 Cu and 4 Pa. Through its 4 S, Cu shares edges with 3 Ba and 4 Pa, and corners with 2 Ba. Through its 8 S, Pa shares faces with 2 Ba, edges with 2 Ba, 4 Cu and 4 Pa, and corners with 4 Ba and 2 Pa.", "The relaxed crystal is itself among the listed phases, one from Alexandria.", "No moments survive from a start with parallel spins.", "The band gap is indirect, from a point near k = (0.32, 0, −0.48) to a point near k = (0, 0.33, 0). The least direct gap lies at a point near k = (0.32, 0, −0.48). Here k is in the reciprocal axes of the conventional cell."]}, "run_times": {"relaxation_and_ground_state": ["The learned potential PET-MAD, first guess at the structure, which DFT may not use (14 atoms): 13 s on 4 vCPUs (AMD EPYC).", "r²SCAN single point, 3 runs (14 atoms): from 20 s (36 k-points) to 31 s (120 k-points) on 4 vCPUs (Intel Xeon), summing to 72 s.", "r²SCAN single point (14 atoms, 192 k-points): 20 s on 16 vCPUs (Intel Xeon).", "r²SCAN relaxation (14 atoms, 60 k-points, 6 steps): 16 s on 16 vCPUs (Intel Xeon).", "r²SCAN single point with band energies (14 atoms, 72 k-points, bands at 146 k-points): 11 s on 16 vCPUs (Intel Xeon).", "r²SCAN single point with band energies, 2 runs (14 atoms, 72 k-points): 29 s (bands at 20 k-points) and 31 s (bands at 10 k-points) on 4 vCPUs (Intel Xeon).", "r²SCAN+SOC single point with band energies, 2 runs (14 atoms, 36 k-points): 14 s (bands at 15 k-points) and 32 s (with a search for the band edges over many further k-points) on 16 vCPUs (Intel Xeon).", "Together these used 34 vCPU-minutes."]}}